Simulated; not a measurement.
{"formula": "InGaO3", "space_group": "P6_3/mmc", "property": "infrared spectrum", "method": {"name": "r²SCAN, from the harmonic vibrations at Γ and the Born charges", "program": "dft", "known_error": "In our tests of r²SCAN on 200 measured infrared and Raman lines of 41 crystals, half of the frequencies were within 1.6% and nine in ten within 7%, soft ones worst, but no intensity was compared with a measurement."}, "notes": ["By symmetry, the optical modes are A1g + E1g + 3E2g, seen in Raman spectra alone; 3A2u + 3E1u, seen in infrared spectra alone; and 3B1g + 2B2u + 2E2u, seen in neither.", "The lines are at their harmonic, transverse frequencies. Stability away from Γ wasn't calculated. Only some are described one by one, mostly the strongest. Intensities are areas, averaged over directions and for a mole of the formula as it's written. A relative one has the largest as 100, and is null where symmetry forbids the line. Brackets give the direction of the field that is absorbed. Only the main shares of the kinetic energy are given. A line with no motion named may still stretch bonds.", "The remaining notes are on the crystal's structure and ground state.", "The gap of an oxide of Zn, Cd, In or tetravalent Sn in r²SCAN is often half the real one."], "structure": {"cell": {"a": 3.321, "c": 12.046}, "sites": [["In", "2a", 0, 0, 0], ["Ga", "2c", "1/3", "2/3", 0.25], ["O", "2b", 0, 0, 0.25], ["O", "4f", "1/3", "2/3", 0.0875]], "relaxed_in": "r²SCAN", "starting_structure": "a measured one from the Crystallography Open Database"}, "values": {"infrared_active_lines": 6, "strongest_line_cm-1": 381, "its_intensity_km_per_mol": 1554, "total_intensity_km_per_mol": 3221, "highest_polar_longitudinal_frequency_cm-1": 667, "lines": [{"frequency_cm-1": 87, "symmetry": "E2u", "relative_intensity": null, "raman_active": false, "kinetic_energy": "In 87%"}, {"frequency_cm-1": 203, "symmetry": "A2u (∥ c)", "relative_intensity": 20, "raman_active": false, "kinetic_energy": "O 53%, In 39%"}, {"frequency_cm-1": 319, "symmetry": "A2u (∥ c)", "relative_intensity": 33, "raman_active": false, "kinetic_energy": "Ga 61%, O 31%", "motion": "stretches Ga–O"}, {"frequency_cm-1": 381, "symmetry": "E1u (⊥ c)", "relative_intensity": 100, "raman_active": false, "kinetic_energy": "O 83%"}, {"frequency_cm-1": 547, "symmetry": "E1u (⊥ c)", "relative_intensity": 33, "raman_active": false, "kinetic_energy": "O 88%", "motion": "stretches Ga–O"}, {"frequency_cm-1": 551, "symmetry": "A2u (∥ c)", "relative_intensity": 21, "raman_active": false, "kinetic_energy": "O 95%", "motion": "stretches Ga–O"}, {"frequency_cm-1": 674, "symmetry": "B1g", "relative_intensity": null, "raman_active": false, "kinetic_energy": "O 89%", "motion": "stretches Ga–O"}], "all_absorbing_lines_cm-1": [136, 203, 319, 381, 547, 551], "their_relative_intensities": [0, 20, 33, 100, 33, 21]}, "ground_state": {"method": "r²SCAN", "program": "dft", "energy_above_hull_meV_per_atom": 0, "magnetic_order": "none"}, "notes_on_the_results": {"notes": ["The Born charges, as means over directions and each element's atoms, are 3.29 for In, 3.12 for Ga and −2.14 for O."]}, "run_times": {"this_property": ["r²SCAN DFPT Γ-point phonons, permittivity and Born charges with their ground state (10 atoms, 192 k-points, 256-point k-mesh for the field's response in a reduced basis): 73 s on 16 vCPUs (AMD EPYC)."]}}